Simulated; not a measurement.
{"formula": "CsBF4", "space_group": "Pnma", "property": "band gap", "method": {"name": "HSE06, without phonons or spin–orbit coupling, but for the values that name the coupling", "program": "dft"}, "notes": ["HSE06's band edges were sought on its k-mesh, at points where the ground state's bands lie at or near their edges, and where its own levels pointed to a narrower gap. So a place that symmetry doesn't fix is usually taken from those bands, and is only rough.", "Coordinates of k are in the reciprocal axes of the conventional cell."], "caution": "The crystal's structure or ground state is in some doubt; see the notes after the results.", "values": {"band_gap_eV": 10.04, "gap_type": "indirect", "valence_top_at": "near k = (0, 0.33, 0)", "conduction_bottom_at": "Γ", "least_direct_gap_eV": 10.08, "least_direct_gap_at": "Γ", "band_gap_with_spin_orbit_eV": 10.04}, "structure": {"cell": {"a": 9.73, "b": 5.702, "c": 7.653}, "sites": [["Cs", "4c", 0.1967, 0.25, 0.1559], ["B", "4c", 0.0406, 0.25, 0.7047], ["F", "4c", 0.1237, 0.25, 0.556], ["F", "4c", 0.4013, 0.25, 0.8405], ["F", "8d", 0.0693, 0.0494, 0.806]], "relaxed_in": "r²SCAN", "starting_structure": "a measured one from the Crystallography Open Database"}, "ground_state": {"method": "r²SCAN", "program": "dft", "energy_above_hull_meV_per_atom": 0, "band_gap_eV": 8.71, "magnetic_order": "none"}, "notes_on_the_results": {"notes": ["Spin–orbit coupling doesn't change the gap in r²SCAN on this structure, and so is taken not to change HSE06's.", "The remaining notes are on the crystal's structure and ground state.", "Learned potentials relaxed some other structures of this formula and put them higher, and DFT didn't calculate them, so one may still be lower."], "on_the_method": {"known_error": "In our tests on 19 halides to which it gave over 6 eV, HSE06 was 2 eV narrower than the measured gap on average."}}, "run_times": {"this_property": ["HSE06 single point with band energies (24 atoms, 18 k-points, bands at 6 k-points): 28 s on 16 vCPUs (AMD EPYC).", "r²SCAN+SOC single point with band energies (24 atoms, 24 k-points, with a search for the band edges over many further k-points): 20 s on 16 vCPUs (AMD EPYC).", "Together these used 13 vCPU-minutes.", "Of these, the runs added for a study of the band edges with spin–orbit coupling (methods run: r²SCAN+SOC) used 5.3 vCPU-minutes.", "A calculation may also rest on runs that weren't added for it."]}}